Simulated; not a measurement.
{"material": "Ir(111) on CaO(110) (rock salt structure)", "family": "metal films on oxides and halides", "design": {"metal": "Ir(111)", "substrate": "CaO(110)"}, "interface": "Ir(111) on CaO(110) (rock salt structure)", "metal_structure": "fcc", "model": "A clean film on a clean face, at 0 K. It is strained to a common cell with at least six of its atoms to a layer, and never to a smaller one or a multiple of that, even where the two lattices match, so it usually meets the face at many different sites. The work of adhesion is the work to part them, or twice the metal's surface energy if that is less. The contact angle follows from it by the Young–Dupré equation.", "method": "r²SCAN+rVV10 with PAW at 450 eV, in the DFT code. The learned potential PET-MAD searched for the face's reconstruction and the film's placing, and DFT relaxed the lowest that it found, with the ceramic's lower half held and the film's outer layers rigid. There is no dipole correction. Each material's crystal and surface energy, and an insulator's band edges, were calculated once beforehand, and aren't among this design's timed runs.", "check_against_measurements": {"summary": "The work of adhesion was compared with published wetting, mostly read at second hand (Harding 1970, Ogino 1973, Li 1992, Gladkikh 2015, and others). Nearly all is of liquid drops, whose works were divided by 0.78, the median ratio of the liquids' measured tensions to the calculated surface energies. On 46 pairs, changes were 0.73 J/m² off, against 0.84 for predicting none, but changes of substrate alone were no better than predicting none, and Fe, Co and Ni on silica came out about 1 J/m² too low. So the least change is supported only for a change of metal. A single contact angle, fitted to all pairs, does better, at 0.60. Pairs that reacted in the laboratory were left out, though some are allowed here, such as Ti on MgO. The angle was not scored, and the height and the barrier are unchecked. Three pairs that were found later, on Y₂O₃ and BaTiO₃, were missed by 0.4 to 0.6 J/m², and leave those figures nearly as they are. Only 16 of the listed crystals were compared, so the rest are unchecked, as are films of Sb, Bi and compounds.", "properties": {"work of adhesion": {"bar": "missed, with an error in a change of 0.73 J/m² where at most 0.45 was allowed, and 73% of signs right where 80% were needed", "least_change_taken_as_resolved": "0.8 J/m²"}}, "failed": {"a work of adhesion's change between two substrates": "an error in a change of 0.68 J/m², against a bar of 0.45 and 0.60 for predicting no change"}}, "work_of_adhesion_J_per_m2": 1.73, "work_to_part_J_per_m2": 1.73, "work_to_part_before_sides_relax_J_per_m2": 2.17, "work_to_part_by_PET_MAD_J_per_m2": 1.35, "given_back_as_sides_relax_J_per_m2": {"film": 0.3, "ceramic": 0.14}, "contact_angle_degrees": 114, "metal_surface_energy_J_per_m2": 2.91, "ceramic_surface_energy_mean_of_both_faces_J_per_m2": 1.89, "first_layer_above_highest_ceramic_atom_angstrom": 2.34, "first_layer_to_nearest_ceramic_atom": {"Ir–Ca": {"least_angstrom": 2.7, "mean_angstrom": 3.14, "film_atoms": 10, "film_atoms_near_the_least": 5, "near_means_within_angstrom": 0.35}, "Ir–O": {"least_angstrom": 2.16, "mean_angstrom": 3.04, "film_atoms": 10, "film_atoms_near_the_least": 3, "near_means_within_angstrom": 0.35}}, "in_the_top_angstrom_of_a_cell_of_the_bare_face": "1 Ca and 1 O", "area_angstrom2": 64.6, "film_principal_strains": [0.0178, -0.0027], "angle_as_laid_between_film_shortest_in_plane_bond_and_face_shortest_repeat_degrees": 0.0, "k_mesh": [5, 2, 1], "electron_barrier_with_HSE06_edges_eV": 2.61, "ceramic_HSE06_gap_on_its_mesh_eV": 5.31, "barrier_range_over_the_middle_atoms_eV": 0.68, "barrier_definition": "The bulk's HSE06 conduction edge, lined up on the electrostatic potential at the slab's middle atoms, less the slab's r²SCAN+rVV10 Fermi level. The range is the span of those atoms' line-ups. That span is between single sites of a thin, relaxed slab, and isn't the mean's error. In 173 test designs the innermost atoms alone moved the mean by at most about 0.25 eV.", "bulk_HSE06_and_r2SCAN_edges_seconds_on_16_CPUs": 8, "structure_relaxed_by_PET_MAD": {"cell_angstrom": [[0.0, 4.78, 0.0], [-13.519, 0.0, 0.0], [0.0, 0.0, 26.728]], "elements": ["Ca", "Ca", "Ca", "Ca", "O", "O", "O", "O", "Ca", "Ca", "Ca", "Ca", "O", "O", "O", "O", "Ca", "Ca", "Ca", "Ca", "O", "O", "O", "O", "Ca", "Ca", "Ca", "Ca", "O", "O", "O", "O", "Ca", "Ca", "Ca", "Ca", "O", "O", "O", "O", "Ir", "Ir", "Ir", "Ir", "Ir", "Ir", "Ir", "Ir", "Ir", "Ir", "Ir", "Ir", "Ir", "Ir", "Ir", "Ir", "Ir", "Ir", "Ir", "Ir", "Ir", "Ir", "Ir", "Ir", "Ir", "Ir", "Ir", "Ir", "Ir", "Ir", "Ir", "Ir", "Ir", "Ir", "Ir", "Ir", "Ir", "Ir", "Ir", "Ir"], "positions_angstrom": [[-8.452, 2.391, 5.5], [-5.073, 2.391, 5.5], [-1.693, 2.391, 5.5], [-11.832, 2.391, 5.5], [-8.449, 4.779, 5.531], [-5.069, 4.779, 5.531], [-1.689, 4.779, 5.531], [-11.828, 4.779, 5.531], [-10.138, 4.778, 7.042], [-6.759, 4.778, 7.042], [-3.379, 4.778, 7.042], [-13.518, 4.778, 7.042], [-10.14, 2.39, 7.043], [-6.76, 2.39, 7.043], [-3.38, 2.39, 7.043], [-0.001, 2.39, 7.043], [-8.45, 2.39, 8.796], [-5.07, 2.39, 8.796], [-1.69, 2.39, 8.796], [-11.829, 2.39, 8.796], [-8.45, 0.0, 8.796], [-5.07, 0.0, 8.796], [-1.69, 0.0, 8.796], [-11.829, 0.0, 8.796], [-10.158, 0.003, 10.534], [-6.742, 0.003, 10.538], [-3.353, -0.003, 10.498], [-13.542, -0.003, 10.497], [-10.193, 2.394, 10.496], [-6.708, 2.394, 10.497], [-3.356, 2.387, 10.463], [-0.023, 2.388, 10.462], [-8.453, 2.4, 12.063], [-4.997, 2.386, 12.099], [-1.688, 2.381, 12.101], [-11.902, 2.386, 12.099], [-8.454, 4.797, 11.951], [-4.891, 4.777, 12.21], [-1.687, 4.774, 12.172], [-12.008, 4.776, 12.211], [-7.109, 4.754, 14.668], [-5.788, 2.352, 14.758], [-9.767, 4.753, 14.665], [-8.438, 2.361, 14.809], [-12.433, 4.748, 14.33], [-11.088, 2.354, 14.755], [-15.199, 4.756, 14.334], [-13.806, 2.344, 14.671], [-17.966, 4.747, 14.33], [-16.594, 2.343, 14.673], [-7.08, 1.572, 16.909], [-5.72, 4.003, 16.826], [-9.8, 1.573, 16.908], [-8.44, 3.981, 16.888], [-12.508, 1.585, 16.853], [-11.16, 4.004, 16.823], [-15.2, 1.593, 16.82], [-13.849, 4.024, 16.728], [-17.891, 1.584, 16.855], [-16.551, 4.024, 16.728], [-7.087, 3.171, 19.014], [-5.735, 0.781, 19.014], [-9.791, 3.171, 19.014], [-8.439, 0.781, 19.014], [-12.495, 3.171, 19.014], [-11.143, 0.781, 19.014], [-15.199, 3.171, 19.014], [-13.847, 0.781, 19.014], [-17.902, 3.171, 19.014], [-16.55, 0.781, 19.014], [-7.087, 4.764, 21.228], [-5.735, 2.374, 21.228], [-9.791, 4.764, 21.228], [-8.439, 2.374, 21.228], [-12.495, 4.764, 21.228], [-11.143, 2.374, 21.228], [-15.198, 4.764, 21.228], [-13.847, 2.374, 21.228], [-17.902, 4.764, 21.228], [-16.55, 2.374, 21.228]]}, "structure_relaxed_by_DFT": {"cell_angstrom": [[0.0, 4.78, 0.0], [-13.519, 0.0, 0.0], [0.0, 0.0, 26.728]], "elements": ["Ca", "Ca", "Ca", "Ca", "O", "O", "O", "O", "Ca", "Ca", "Ca", "Ca", "O", "O", "O", "O", "Ca", "Ca", "Ca", "Ca", "O", "O", "O", "O", "Ca", "Ca", "Ca", "Ca", "O", "O", "O", "O", "Ca", "Ca", "Ca", "Ca", "O", "O", "O", "O", "Ir", "Ir", "Ir", "Ir", "Ir", "Ir", "Ir", "Ir", "Ir", "Ir", "Ir", "Ir", "Ir", "Ir", "Ir", "Ir", "Ir", "Ir", "Ir", "Ir", "Ir", "Ir", "Ir", "Ir", "Ir", "Ir", "Ir", "Ir", "Ir", "Ir", "Ir", "Ir", "Ir", "Ir", "Ir", "Ir", "Ir", "Ir", "Ir", "Ir"], "positions_angstrom": [[-8.452, 2.391, 5.5], [-5.073, 2.391, 5.5], [-1.693, 2.391, 5.5], [-11.832, 2.391, 5.5], [-8.449, 4.779, 5.531], [-5.069, 4.779, 5.531], [-1.689, 4.779, 5.531], [-11.828, 4.779, 5.531], [-10.138, 4.778, 7.042], [-6.759, 4.778, 7.042], [-3.379, 4.778, 7.042], [-13.518, 4.778, 7.042], [-10.14, 2.39, 7.043], [-6.76, 2.39, 7.043], [-3.38, 2.39, 7.043], [-0.001, 2.39, 7.043], [-8.45, 2.39, 8.796], [-5.07, 2.39, 8.796], [-1.69, 2.39, 8.796], [-11.829, 2.39, 8.796], [-8.45, 0.0, 8.796], [-5.07, 0.0, 8.796], [-1.69, 0.0, 8.796], [-11.829, 0.0, 8.796], [-10.158, 0.0, 10.519], [-6.741, 0.0, 10.52], [-3.352, -0.002, 10.484], [-13.545, -0.002, 10.484], [-10.189, 2.39, 10.485], [-6.71, 2.39, 10.486], [-3.354, 2.388, 10.452], [-0.025, 2.388, 10.451], [-8.451, 2.395, 12.025], [-4.989, 2.387, 12.062], [-1.688, 2.387, 12.072], [-11.909, 2.387, 12.062], [-8.451, 4.782, 11.969], [-4.877, 4.775, 12.207], [-1.687, 4.778, 12.176], [-12.018, 4.775, 12.206], [-7.117, 4.778, 14.594], [-5.802, 2.37, 14.669], [-9.765, 4.778, 14.591], [-8.441, 2.374, 14.722], [-12.438, 4.761, 14.344], [-11.08, 2.37, 14.667], [-15.201, 4.766, 14.334], [-13.807, 2.362, 14.59], [-17.965, 4.762, 14.346], [-16.597, 2.363, 14.591], [-7.084, 1.554, 16.812], [-5.715, 4.001, 16.736], [-9.799, 1.554, 16.811], [-8.442, 3.986, 16.796], [-12.506, 1.57, 16.751], [-11.169, 4.002, 16.734], [-15.201, 1.586, 16.722], [-13.857, 4.017, 16.64], [-17.896, 1.57, 16.752], [-16.546, 4.017, 16.641], [-7.09, 3.163, 18.919], [-5.738, 0.773, 18.919], [-9.793, 3.163, 18.919], [-8.441, 0.773, 18.919], [-12.497, 3.163, 18.919], [-11.145, 0.773, 18.919], [-15.201, 3.163, 18.919], [-13.849, 0.773, 18.919], [-17.905, 3.163, 18.919], [-16.553, 0.773, 18.919], [-7.089, 4.756, 21.133], [-5.738, 2.366, 21.133], [-9.793, 4.756, 21.133], [-8.441, 2.366, 21.133], [-12.497, 4.756, 21.133], [-11.145, 2.366, 21.133], [-15.201, 4.756, 21.133], [-13.849, 2.366, 21.133], [-17.905, 4.756, 21.133], [-16.553, 2.366, 21.133]]}, "run_times": ["search of a film's placings with PET-MAD (80 atoms): 77 s on 16 vCPUs (AMD EPYC).", "r²SCAN+rVV10 relaxation of a slab, 5 runs (40 to 80 atoms): 25 to 245 s each on 16 vCPUs (AMD EPYC, Intel Xeon).", "r²SCAN+rVV10 levels of a slab (80 atoms): 49 s on 16 vCPUs (AMD EPYC)."]}